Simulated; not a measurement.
{"formula": "MgPd4In", "space_group": "Cmmm", "property": "relaxed structure and formation energy", "method": {"name": "r²SCAN", "program": "dft", "known_error": "On alloys and other crystals with few anions or none in our tests, it missed measured formation enthalpies by 0.05 eV per atom and volumes by 1.5% on average. Its competing phases and elements may have used any of our builds. Put on one zero, their energies agreed within 0.13 meV per atom in nine of ten, but about one magnetic run in fifty ended in another state."}, "notes": ["The hull is built from a list of measured and predicted phases of these elements, in the same method. Most of those were relaxed by a learned potential and then loosely by DFT, which in a few left the potential's cell as it was.", "In our tests the cohesive energies of 22 transition metals missed by 0.4 eV per atom on average, and a compound carries its elements' errors in proportion.", "The states at the Fermi level are averaged over about 0.1 eV.", "A label such as Pd1 counts that element's sites, in the structure's order.", "The formation energy is relative to hcp Mg, fcc Pd (ferromagnetic in r²SCAN, unlike the real metal; the moments lower that metal by about 10 meV per Pd atom) and tetragonal In.", "Our list of phases has no other structure of this formula, so none was compared."], "values": {"formation_energy_eV_per_atom": -0.536, "energy_above_hull_meV_per_atom": 70, "cohesive_energy_eV_per_atom": 3.95, "band_gap_eV": 0.0, "states_at_fermi_level_per_eV_per_atom": 0.34, "unenhanced_sommerfeld_coefficient_mJ_per_K2_per_mol_of_atoms": 0.81, "density_g_per_cm3": 9.82, "volume_Å3_per_atom": 15.91, "magnetic_order": "none", "dimensions_of_bonding": 3, "is_polar": false, "nearest_neighbours_Å": {"Mg–Pd": 2.72, "Pd–In": 2.72}, "neighbours": {"Mg": "8 Pd at 2.72 Å and 4 In at 3.06 Å", "Pd1": "2 In at 2.72 Å, 2 Mg at 2.72 Å and 8 Pd (2 at 2.81, 2 at 2.82 and 4 at 3.06 Å)", "Pd2": "2 Mg at 2.72 Å, 2 In at 2.72 Å and 8 Pd (4 at 2.81 and 4 at 3.06 Å)", "In": "8 Pd at 2.72 Å and 4 Mg at 3.06 Å"}, "lowest_mixture_of_other_formulas": [{"formula": "Mg2Pd5In", "space_group": "Pbam", "share_of_atoms": 0.667, "formation_energy_eV_per_atom": -0.657, "structure_is_from": "Alexandria"}, {"formula": "Pd3In", "space_group": "I4/mmm", "share_of_atoms": 0.333, "formation_energy_eV_per_atom": -0.503, "structure_is_from": "the Materials Project"}], "energy_above_that_mixture_meV_per_atom": 70}, "structure": {"cell": {"a": 4.324, "b": 10.216, "c": 4.323}, "sites": [["Mg", "2a", 0, 0, 0], ["Pd", "4i", 0, 0.3386, 0], ["Pd", "4j", 0, 0.1621, 0.5], ["In", "2c", 0.5, 0, 0.5]], "relaxed_in": "r²SCAN", "before_relaxation": {"source": "a calculated one from the Alexandria database", "space_group": "Cmmm", "cell": {"a": 4.474, "b": 9.803, "c": 4.491}, "sites": [["Mg", "2a", 0, 0, 0], ["Pd", "4i", 0, 0.3395, 0], ["Pd", "4j", 0, 0.1623, 0.5], ["In", "2c", 0.5, 0, 0.5]]}}, "notes_on_the_results": {"notes": ["DFT reaches this structure both by itself and after a learned potential has taken the relaxation's first steps. No distortion of lower symmetry was looked for, except any that an order of spins or orbitals brings, so the crystal may be unstable against one.", "No lower state came from starting with parallel spins."]}, "run_times": {"relaxation_and_ground_state": ["The learned potential PET-MAD, first guess at the structure, which DFT may not use (6 atoms): 13 s on 4 vCPUs (Intel Xeon).", "r²SCAN single point, 6 runs (6 atoms): from 6 s (320 k-points, light settings) to 26 s (900 k-points) on 4 vCPUs (Intel Xeon), summing to 72 s.", "r²SCAN relaxation, 3 runs (6 atoms): from 17 s (144 k-points, 5 steps) to 52 s (420 k-points, 10 steps) on 4 vCPUs (Intel Xeon), summing to 98 s.", "r²SCAN relaxation (6 atoms, 900 k-points, 5 steps): 12 s on 16 vCPUs (Intel Xeon).", "r²SCAN single point with band energies (6 atoms, 504 k-points, bands at 370 k-points): 10 s on 16 vCPUs (AMD EPYC).", "Together these used 18 vCPU-minutes."]}}